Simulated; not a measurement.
{"formula": "RbAs4F13", "space_group": "I-4", "property": "electric field gradients and quadrupole couplings", "method": {"name": "r²SCAN", "program": "dft", "known_error": "In our tests on 74 crystals, 83 quadrupole couplings of various elements lay typically 10% from the measured ones, and within 25% four times in five, though small ones can be far off."}, "notes": ["The gradients are for atoms at rest. Vzz is the tensor's principal value of largest size. A coupling is the size of eQVzz/h, for the isotope's tabulated quadrupole moment Q (Stone, IAEA, INDC(NDS)-0833, 2021). A site's number counts its element's sites in the structure's order.", "The remaining notes are on the crystal's structure and ground state.", "The gap of a halide in r²SCAN is typically 25 to 35% too narrow, by our tests."], "structure": {"cell": {"a": 9.47, "c": 6.466}, "sites": [["Rb", "2a", 0, 0, 0], ["As", "8g", 0.0107, 0.3026, 0.4885], ["F", "2c", 0, 0.5, 0.25], ["F", "8g", 0.0746, 0.1617, 0.6468], ["F", "8g", 0.0885, 0.6473, 0.9202], ["F", "8g", 0.1072, 0.2358, 0.2804]], "relaxed_in": "r²SCAN", "starting_structure": "a guess, made by putting other elements into another crystal's structure, and relaxing or resizing it with learned potentials"}, "values": {"sites": {"Rb": {"Vzz_1e21_V_per_m2": -4.28, "asymmetry": 0.0, "isotope": "87Rb", "quadrupole_coupling_size_MHz": 13.8, "highest_NQR_line_MHz": 6.91}, "As": {"Vzz_1e21_V_per_m2": -26.9, "asymmetry": 0.11, "Vzz_axis": "at right angles to c", "isotope": "75As", "quadrupole_coupling_size_MHz": 203, "highest_NQR_line_MHz": 101}, "F1": {"Vzz_1e21_V_per_m2": 1.53, "asymmetry": 0.0}, "F2": {"Vzz_1e21_V_per_m2": 14.7, "asymmetry": 0.09}, "F3": {"Vzz_1e21_V_per_m2": 15.9, "asymmetry": 0.17}, "F4": {"Vzz_1e21_V_per_m2": 16.2, "asymmetry": 0.13}}}, "ground_state": {"method": "r²SCAN", "program": "dft", "energy_above_hull_meV_per_atom": 0, "magnetic_order": "none"}, "notes_on_the_results": {"notes": ["Among the atoms of As, Vzz lies along 4 different directions.", "By Löwdin's projections, As's p orbital along the axis of Vzz holds 0.78 electrons, and the two across it 0.47 each on average. These counts move charge from anions to cations, so they compare only between sites with like neighbours, and to about 0.03 electron. In our tests such counts followed large changes of a gradient, but not always those of about 10%."]}, "run_times": {"this_property": ["r²SCAN single point with electric field gradients (18 atoms, 160 k-points): 35 s on 4 vCPUs (Intel Xeon).", "r²SCAN single point (18 atoms, 160 k-points): 42 s on 4 vCPUs (Intel Xeon).", "Together these used 5.1 vCPU-minutes."]}}